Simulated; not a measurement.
{"fragment": "SiCl3", "formula": "SiCl3", "covered_by": "O*, 8 in the cell, or 7.6 a nm²", "face": "δ-Ni₂Si(100)", "about": "Part of a network of reactions for the thermal atomic layer deposition of Ni2Si on itself. The slab was cut from the crystal at rev-vdW-DF2's lattice (a = 5.016, b = 3.715, c = 7.040 Å), and is 6.9 Å thick, with its lowest 44% of atoms held and Ni outermost. In rev-vdW-DF2 it had the lowest surface energy, by only 1 to 3%, of 57 endings of 9 low-index faces that aren't polar, each in its smallest cell, at chemical potentials midway between those of the film's equilibria with its two neighbouring solids. In rev-vdW-DF2's tests of this slab with Cl, CO and an adatom, a finer k-mesh than the energies' moved an energy of adsorption by up to 0.007 eV (0.5%), a wider cell (where the site was the same) by 0.009 eV (0.7%), and more held layers by 0.07 eV (5.0%), where the percentages are of those energies' mean size. The film is taken to be this form of the crystal, though it may grow in another, or be amorphous.", "method": "Plane-wave PAW DFT in our DFT code. rev-vdW-DF2 made the structures and vibrations, from starts that learned potentials proposed, and r²SCAN+rVV10, optB88-vdW and RPBE are single points on those structures. optB88-vdW is close kin to rev-vdW-DF2, so their agreement shows little. RPBE has no dispersion, so it binds large fragments too weakly, to the slab and to each other. A star marks what is adsorbed. Energies are electronic, with no zero-point energy unless they say so. PET-MAD ran with D3 dispersion. The slab is Ni48Si24, with its lowest 32 atoms held, in a cell of 1.05 nm² by 25 Å, with a dipole correction. Its k-mesh is 2×2 shifted for structures and 3×3 for energies, which are extrapolated from a Gaussian smearing of 0.2 eV. Each energy had a search for lower electronic states. rev-vdW-DF2's also tested for a magnet, and the other methods have spin only where it found one. In a bond or a structure the slab's atoms are marked (s) and the layer's (l), and z is from the slab's highest atom under the layer alone. Atoms count as bonded within 1.22 times the sum of their covalent radii plus 0.1 Å, and hollows of different stacking aren't told apart. Wavenumbers are with the slab held still, so by the reduced mass the stretch of a bond to one of its atoms is too low, by up to about half where that atom is much the lighter. The layer is held still too, so the stretch of a heavy atom's bond to one of its light atoms can be several times too low. The layer's copies are spectators, and whatever the equation names is added to them. Every structure has that same count, which stay whole on the slab but are arranged anew, and its energy is taken against the layer alone, as its own search arranged it, which needn't be the lowest way. What is added can squeeze the spectators into the rest of a small cell, which can cost more than on a wide face at this coverage. Only a metal atom that is added, bare or in a complex, may bond to spectators, and not if one of its ligands is their like. Any other bond to one counts as another species, and so as another step. Whether such a layer would form, or last at a process's temperature, isn't tested here.", "the_layer_alone_in_rev-vdW-DF2": {"copies_by_their_bonds": {"O to 2 Ni and 1 Si": 5, "O to 1 Ni and 1 Si": 2, "O to 2 Si": 1}, "it_rebuilds_the_face": "It moves atoms of the slab by up to about 1.4 Å."}, "known_errors": ["Against 9 binding energies of H, O and small molecules on Ru, Rh and Ir, derived from measurements, the mean absolute error was 0.33 eV (29% of the mean size) in rev-vdW-DF2, 0.49 (43%) in r²SCAN+rVV10, 0.33 (29%) in optB88-vdW and 0.29 (25%) in RPBE. In rev-vdW-DF2, all of them were too strong. RPBE's error is mostly that of NH₃ and two alkanes, which it binds too weakly or not at all. In rev-vdW-DF2, 7 differences between them of over 0.2 eV (0.61 on average) were 25% off, and 100% had the right sign. So rev-vdW-DF2 missed our pass mark (0.2 eV and 25%, with differences under 50% off and 85% right in sign). Trends between faces are barely tested. No measured case had a halogen, a precursor or a large ligand, or was on Mo or a compound.", "That check is of clean faces. Among spectators only two values were checked, water's binding among O on Ru and CO's barrier to burning among O on Rh (with 0.44 of a layer, against the measured 0.5), and the mean absolute error was 0.18 eV (20% of the mean size) in rev-vdW-DF2, 0.33 (37%) in r²SCAN+rVV10, 0.18 (21%) in optB88-vdW and 0.27 (30%) in RPBE. These are too few for a pass.", "A lower arrangement may exist. A fragment that is no step's reactant has seldom had such a start.", "Of 161 random states and tops on covered faces, a search twice as long from another seed found one lower by over 0.1 eV for 29 (18%), by 1.12 eV at most, and only a higher one for 25. It found one for 1 of the 2 that had none.", "In 14 random cases with no spin in the narrower cells, VASP's r²SCAN+rVV10 gave the saddles' heights over their two ends within 0.008 eV of this program's on average (1.0% of their mean size), and 0.04 eV at worst."], "search": "The learned potential PET-MAD relaxed 120 starts, and then 64 changes to the lowest. Some were set aside, as it bonded to a spectator (9 starts); it broke up (1 start). Another learned potential relaxed the lowest again. DFT relaxed 5 of the proposed structures.", "reaction": "3 HCl(g) + SiH4(g) → SiCl3* + 3.5 H2(g)", "its_energy_eV": {"covered": {"rev-vdW-DF2": -3.67, "r²SCAN+rVV10": -4.04, "optB88-vdW": -3.78, "RPBE": -2.24, "range": "1.80 eV, 52% of their mean size (0.37 eV without RPBE)", "signs": "agree"}, "clean": {"rev-vdW-DF2": -3.96, "r²SCAN+rVV10": -4.23, "optB88-vdW": -4.04, "RPBE": -2.81}}, "rise_from_the_clean_face_eV": {"rev-vdW-DF2": 0.3, "r²SCAN+rVV10": 0.19, "optB88-vdW": 0.26, "RPBE": 0.56, "range": "0.37 eV, 113% of their mean size (0.11 eV without RPBE)", "signs": "agree"}, "in_rev-vdW-DF2": {"bonded": "Cl to 1 Ni (×2); Si to 2 Ni", "bonded_on_the_clean_face": "Si to 2 Ni; Cl to 1 Ni", "bonds_to_the_slab_Å": {"Cl1–Ni(s)": [2.37], "Si2–Ni(s)": [2.25, 2.53], "Cl3–Ni(s)": [2.27]}, "own_bonds_Å": {"Cl1–Si2": 2.17, "Si2–Cl3": 2.17, "Si2–Cl4": 2.06}, "bader_charge_e": 0.01, "bader_charges_e": {"Cl1": -0.62, "Si2": 1.92, "Cl3": -0.6, "Cl4": -0.69}, "work_function_eV": {"the_layer_alone": 6.02, "with_it": 6.04}, "wavenumbers_cm-1": "44 63 82 99 158 171 181 203 256 395 402 535", "to_the_nearest_spectators_Å": ["Cl1–O(l) 3.07", "Cl3–O(l) 3.14", "Cl1–O(l) 3.24"], "structure_Å": "Cl1 0.00 0.00 1.64; Si2 1.89 -0.93 1.11; Cl3 1.35 -2.90 1.85; Cl4 3.18 -0.21 2.54; Ni(s) -1.33 -0.26 -0.30; Ni(s) 2.73 -0.99 -0.99; Ni(s) 1.23 -2.84 -0.42; O(l) 1.30 2.30 0.07; O(l) 0.42 -5.70 0.80; O(l) -2.76 -1.24 0.47"}, "doubts": ["Some of these results are doubtful; see the notes after them."], "notes_on_the_results": {"doubts": ["SiCl3*, with the layer, moves an atom of the slab by about 1.84 Å, so it doesn't simply lie on the face as that was cut."]}, "run_times": ["a search for a fragment's layers with the learned potential PET-MAD (92 atoms): 3,345 s on 16 vCPUs (AMD EPYC).", "anneals by molecular dynamics, and relaxations with a learned potential, and not DFT (80 atoms): 107 s on one shared H100.", "relaxations with a learned potential, and not DFT, 2 runs (80 to 84 atoms): 1 s each on one shared H100.", "rev-vdW-DF2 relaxation of a slab in our DFT code, 10 runs (80 to 84 atoms): 50 to 232 s each on 16 vCPUs (AMD EPYC, Intel Xeon).", "rev-vdW-DF2 single point on a slab in our DFT code, with a search for lower electronic states, 4 runs (80 to 84 atoms): 50 to 995 s each on 16 vCPUs (AMD EPYC, Intel Xeon).", "a search for a fragment's poses with the learned potential PET-MAD (76 atoms): 375 s on 16 vCPUs (Intel Xeon).", "a search for a fragment's poses among spectators with the learned potential PET-MAD (84 atoms): 997 s on 16 vCPUs (Intel Xeon).", "r²SCAN+rVV10 single point on a slab in our DFT code, with a search for lower electronic states, 2 runs (80 to 84 atoms): 323 to 455 s each on 16 vCPUs (Intel Xeon).", "optB88-vdW single point on a slab in our DFT code, with a search for lower electronic states, 2 runs (80 to 84 atoms): 48 to 185 s each on 16 vCPUs (AMD EPYC, Intel Xeon).", "RPBE single point on a slab in our DFT code, with a search for lower electronic states, 2 runs (80 to 84 atoms): 50 to 147 s each on 16 vCPUs (AMD EPYC, Intel Xeon).", "rev-vdW-DF2 force constants of an adsorbate by finite differences in our DFT code (84 atoms): 694 s on 16 vCPUs (Intel Xeon)."]}